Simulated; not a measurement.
{"formula": "Ba4Te3Br2", "space_group": "C2/m", "property": "effective masses", "method": {"name": "r²SCAN+rVV10 without spin–orbit coupling or phonons, as the bare bands' conductivity masses, averaged over each edge's carriers at 300 K", "program": "The DFT code and BoltzTraP2 26.3.1", "known_error": "In our tests against HSE06 with spin–orbit coupling, r²SCAN's mean masses were 8% off for the electrons of 12 semiconductors and 13% off for the holes of nine, which were mostly too light."}, "notes": ["A carrier's mass is the harmonic mean over directions.", "The distance to the next band is the least at one k-point, among the states within 0.1 eV of the edge.", "Spin–orbit coupling on its heavy atoms can change the masses markedly.", "Values are capped at 50 mₑ. A heavier mass is only rough, and the interpolation's noise can make it far too light.", "Coordinates of k are in the reciprocal axes of the conventional cell.", "The remaining notes are on the crystal's structure and ground state.", "The gap in r²SCAN+rVV10 is typically 20 to 30% too narrow, by our tests.", "With spin–orbit coupling a gap in r²SCAN+rVV10 is usually too narrow, so it needn't be nearer the real one than the gap without."], "caution": "Some of these results are doubtful; see the notes after them.", "values": {"electron_mass_mₑ": 0.61, "electron_masses_by_direction_mₑ": {"along b": 0.32, "at 2° from a": 0.59, "at 2° from the normal to the ab plane": 18}, "electron_density_of_states_mass_mₑ": 1.1, "effective_density_of_conduction_states_at_300_K_per_cm3": 2.8e+19, "conduction_bottom_at": "zone-boundary point k = (1, 0, 0)", "distance_to_the_next_conduction_band_eV": 0.78, "hole_mass_mₑ": 1.4, "hole_masses_by_direction_mₑ": {"along b": 0.69, "along a": 1.4, "normal to the ab plane": "over 50"}, "hole_density_of_states_mass_mₑ": 2.7, "effective_density_of_valence_states_at_300_K_per_cm3": 1.1e+20, "valence_top_at": "Γ", "distance_to_the_next_valence_band_eV": 0.01}, "structure": {"cell": {"a": 16.484, "b": 4.931, "c": 12.484, "beta": 125.37}, "sites": [["Ba", "4i", 0.231, 0, 0.3042], ["Ba", "4i", 0.4067, 0, 0.1045], ["Te", "2a", 0, 0, 0], ["Te", "4i", 0.1822, 0, 0.7934], ["Br", "4i", 0.3655, 0, 0.6254]], "relaxed_in": "r²SCAN+rVV10", "starting_structure": "a calculated one from the Alexandria database"}, "ground_state": {"method": "r²SCAN+rVV10", "program": "dft", "energy_above_hull_meV_per_atom": 90, "magnetic_order": "none"}, "notes_on_the_results": {"notes": ["Holes, whose edge lies at Γ: 0.69 mₑ along b, 1.44 along a and 180 normal to the ab plane, with a harmonic mean of 1.39. Their density-of-states mass, with all bands and valleys, is 2.67 mₑ. At the edge's own wavevector, the next band lies 0.06 eV lower. Among the states within 0.1 eV of the edge, that vertical distance falls to about 0.01 eV.", "With spin–orbit coupling the valence top is at the zone-boundary point k = (0, 0, 0.5), so the holes' masses may differ from these."]}, "run_times": {"this_property": ["r²SCAN+rVV10 single point with band energies, 5 runs (9 atoms, 24 k-points): from 6 s (bands at 255 k-points) to 52 s (bands at 266 k-points) on 16 vCPUs, summing to 90 s.", "r²SCAN+rVV10 single point with band energies (9 atoms, 24 k-points, bands at 30 k-points): 10 s on 4 vCPUs (AMD EPYC).", "BoltzTraP2, band interpolation and Boltzmann transport (9 atoms, 6 bands, 555 irreducible k-points): 16 s on 4 vCPUs (AMD EPYC).", "Together these used 26 vCPU-minutes."]}}